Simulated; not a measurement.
{"material": "amorphous Zr₇₉Si₂₁ oxide", "family": "optical oxide films and glasses", "design": {"base": "Zr", "second": "Si", "second_percent": 21, "third": null, "third_percent": 0, "fourth": null, "fourth_percent": 0}, "nominal_atomic_percent": {"O": 66.67, "Si": 7.0, "Zr": 26.33}, "method": "One cell of this glass, which learned potentials quenched from the melt and DFT then relaxed. One cell's values scatter about the glass's. Springs kept the hot anions from pairing. So fast a quench leaves more disorder than a real glass has, and the composition may really crystallise or unmix. VASP then calculated the cells in r²SCAN+rVV10 at one k-point, without spin. A cell counts as relaxed if no force is over 0.15 eV/Å. A learned potential proposes how the ions follow a strain or a field, and directions in which it slides are pinned. That can leave one cell's modulus a fifth too high. The moduli are Voigt's averages, an upper bound. Neighbours are counted within 1.32 times the cation's usual distance to its three nearest anions, and their means are over the cations. The mean bond length averages each kind of bond's median. The formation energy is from the elements' crystals and molecules, whose runs had their own cutoff and k-meshes, with no correction. The electrons' responses are plain r²SCAN's. The spectrum is of independent electrons on a finer mesh, with the empty bands raised by HSE06's shift. Tauc's line is fitted where α is 30,000 to 200,000 per cm, and no gap is given where it ends well below the cells' lowest transitions. The index is at 633 nm, from ε∞ in a finite field, with that spectrum's dispersion.", "check_against_measurements": {"summary": "Against measurements on dense films and bulk glasses of oxides and oxynitrides, this method's mean error, and its root-mean-square error in a change, were: density 1% low and 5% (45 cases); Young's modulus 18% low and 21% (29 cases); index 1% high and 3% (34 cases); dielectric constant κ 3% low and 37% (76 cases); Tauc gap 13% low and 23% (31 cases, and 1 with no value). Over amorphous materials of all sorts, they were 1% high and 2% for 50 bond lengths, and 1% high and 13% for 53 coordination numbers. No formation energy or thermal conductivity was compared.", "properties": {"density": {"bar": "met", "least_change_taken_as_resolved": "12%"}, "Young's modulus": {"bar": "missed, with an error in a change of 21% (23% among films), against a bar of 11% and 64% for predicting no change", "least_change_taken_as_resolved": "26%"}, "refractive index": {"bar": "missed, with an error in a change of 4.1% among films, against a bar of 3.5% and 19% for predicting no change", "least_change_taken_as_resolved": "7%"}, "dielectric constant κ": {"bar": "missed, with an error in a change of 37% (45% among films), against a bar of 15% and 90% for predicting no change", "least_change_taken_as_resolved": "57%"}, "Tauc gap": {"bar": "missed, with an error in a change of 23%, against a bar of 9% and 39% for predicting no change", "least_change_taken_as_resolved": "26%"}, "mean bond length": {"bar": "missed, with an error in a change of 2.7% among films, against a bar of 2% and 22% for predicting no change", "least_change_taken_as_resolved": "4%"}, "mean coordination number": {"bar": "missed, with an error in a change of 13% (15% among films), against a bar of 10% and 69% for predicting no change", "least_change_taken_as_resolved": "17%"}}}, "known_limit": "In the comparison with measurements, five of nine films with much La or Zr had a calculated κ of 1.6 to 1.8 times the measured one, though two of LaLuO₃ had a third too little. So a rise in κ that comes from adding either may not be real.", "atoms_in_the_cell": {"O": 66, "Si": 7, "Zr": 26}, "density_g_per_cm3": 4.871, "youngs_modulus_gpa": 125.989, "mean_coordination": 5.939, "mean_bond_length_angstrom": 2.051, "formation_energy_ev_per_atom": -3.48, "bulk_modulus_gpa": 104.194, "shear_modulus_gpa": 48.514, "failures": [], "structure_from_the_learned_potential": {"cubic_cell_side_angstrom": 10.75, "positions_angstrom": {"O": [[5.985, 8.139, 6.912], [4.916, 6.917, 5.112], [1.833, 0.221, 4.442], [10.315, 8.391, 8.379], [6.599, 6.518, 1.099], [10.241, 1.122, 5.206], [4.84, 10.276, 5.006], [10.304, 5.718, 7.702], [10.142, 0.42, 7.977], [9.815, 4.68, 10.533], [8.517, 7.414, 6.679], [2.212, 4.202, 8.86], [0.342, 2.307, 9.615], [7.479, 4.669, 7.178], [7.317, 2.724, 4.767], [4.55, 2.345, 6.117], [9.271, 1.188, 2.891], [2.147, 3.971, 6.303], [3.13, 6.794, 6.985], [4.24, 0.21, 2.69], [10.666, 8.42, 0.734], [1.527, 4.683, 1.755], [3.213, 10.278, 0.327], [7.232, 4.47, 10.024], [3.455, 4.99, 0.117], [8.434, 2.354, 9.004], [7.214, 1.119, 6.676], [9.312, 6.202, 1.88], [6.948, 4.64, 2.935], [7.369, 6.853, 4.418], [10.671, 3.681, 4.137], [1.084, 0.068, 2.067], [8.693, 8.72, 2.93], [5.497, 8.633, 2.863], [4.208, 5.41, 3.144], [5.721, 4.546, 5.249], [8.15, 9.716, 5.566], [1.482, 6.491, 9.999], [3.431, 8.172, 9.481], [4.936, 10.223, 7.749], [9.503, 0.514, 0.245], [0.072, 7.627, 3.079], [1.051, 10.011, 9.905], [2.427, 2.645, 3.528], [2.781, 1.337, 9.189], [5.482, 3.514, 0.912], [5.486, 6.563, 9.137], [8.416, 6.625, 9.075], [8.402, 8.359, 0.483], [2.499, 8.076, 1.95], [5.537, 0.752, 0.342], [2.888, 8.472, 4.6], [8.138, 2.694, 1.069], [2.243, 1.429, 6.491], [9.976, 6.017, 4.976], [3.137, 1.949, 1.029], [4.972, 2.759, 3.432], [6.798, 0.201, 3.404], [10.099, 3.169, 7.378], [0.121, 2.382, 1.43], [1.743, 5.7, 4.612], [5.417, 2.51, 8.63], [0.169, 9.121, 5.203], [2.343, 9.558, 7.214], [4.407, 4.65, 7.436], [7.645, 9.366, 9.041]], "Si": [[4.132, 0.632, 1.1], [6.225, 3.614, 3.963], [9.968, 1.942, 8.493], [9.503, 7.118, 7.919], [5.457, 10.105, 3.487], [9.366, 1.686, 1.358], [9.456, 7.886, 1.761]], "Zr": [[1.532, 9.118, 3.387], [0.258, 4.522, 5.994], [1.93, 8.28, 0.144], [5.793, 6.692, 3.086], [3.207, 2.796, 7.761], [1.365, 0.999, 0.202], [6.925, 9.908, 7.234], [6.429, 2.462, 10.382], [1.129, 4.619, 10.503], [3.338, 10.18, 8.865], [9.28, 7.984, 4.715], [8.202, 0.827, 4.692], [3.692, 3.937, 1.841], [6.672, 6.373, 6.199], [0.385, 5.546, 3.204], [3.951, 8.573, 6.205], [7.921, 4.844, 1.121], [3.552, 5.366, 5.539], [6.31, 2.974, 6.85], [0.582, 1.705, 3.496], [0.783, 10.694, 6.367], [3.558, 1.423, 4.64], [6.88, 7.534, 10.039], [3.559, 5.978, 8.969], [9.652, 9.521, 9.954], [8.821, 4.456, 8.757]]}}, "structure_relaxed_by_dft": {"cubic_cell_side_angstrom": 10.731, "positions_angstrom": {"O": [[5.947, 8.093, 6.977], [4.899, 6.91, 5.098], [1.822, 0.248, 4.462], [10.304, 8.395, 8.349], [6.593, 6.523, 1.083], [10.228, 1.147, 5.229], [4.912, 10.236, 5.033], [10.29, 5.726, 7.685], [10.123, 0.424, 7.983], [9.808, 4.684, 10.519], [8.494, 7.405, 6.655], [2.154, 4.243, 8.727], [0.361, 2.326, 9.608], [7.461, 4.674, 7.181], [7.337, 2.729, 4.759], [4.554, 2.347, 6.104], [9.274, 1.178, 2.898], [2.178, 3.89, 6.21], [3.106, 6.749, 6.958], [4.232, 0.186, 2.72], [10.639, 8.446, 0.716], [1.525, 4.659, 1.758], [3.214, 10.233, 0.338], [7.226, 4.452, 10.003], [3.39, 4.851, 0.058], [8.425, 2.361, 8.994], [7.212, 1.125, 6.667], [9.294, 6.209, 1.855], [6.937, 4.638, 2.915], [7.343, 6.831, 4.417], [10.667, 3.687, 4.126], [1.094, 0.057, 2.079], [8.635, 8.715, 2.906], [5.519, 8.627, 2.839], [4.2, 5.376, 3.144], [5.731, 4.54, 5.225], [8.085, 9.691, 5.534], [1.486, 6.473, 9.994], [3.446, 8.165, 9.448], [4.881, 10.219, 7.729], [9.521, 0.531, 0.246], [0.04, 7.635, 3.066], [1.069, 10.007, 9.867], [2.44, 2.648, 3.553], [2.808, 1.371, 9.256], [5.462, 3.501, 0.915], [5.468, 6.485, 9.154], [8.383, 6.628, 9.052], [8.38, 8.358, 0.447], [2.452, 8.008, 1.948], [5.54, 0.735, 0.367], [2.891, 8.517, 4.595], [8.13, 2.7, 1.08], [2.289, 1.346, 6.576], [9.954, 6.006, 4.946], [3.127, 1.911, 1.088], [4.98, 2.729, 3.431], [6.799, 0.251, 3.369], [10.102, 3.178, 7.37], [0.135, 2.386, 1.444], [1.73, 5.712, 4.609], [5.41, 2.506, 8.62], [0.135, 9.12, 5.174], [2.296, 9.472, 7.211], [4.424, 4.635, 7.395], [7.614, 9.374, 9.001]], "Si": [[4.131, 0.604, 1.122], [6.236, 3.6, 3.943], [9.96, 1.956, 8.485], [9.477, 7.122, 7.901], [5.488, 10.086, 3.491], [9.358, 1.694, 1.368], [9.428, 7.894, 1.737]], "Zr": [[1.519, 9.111, 3.379], [0.291, 4.55, 5.984], [1.92, 8.257, 0.134], [5.789, 6.679, 3.08], [3.217, 2.79, 7.767], [1.367, 0.994, 0.219], [6.866, 9.908, 7.198], [6.42, 2.449, 10.372], [1.151, 4.565, 10.461], [3.277, 10.18, 8.841], [9.226, 7.969, 4.685], [8.202, 0.83, 4.689], [3.663, 3.9, 1.846], [6.643, 6.353, 6.216], [0.38, 5.552, 3.173], [3.929, 8.531, 6.219], [7.91, 4.857, 1.105], [3.551, 5.317, 5.483], [6.306, 2.981, 6.837], [0.585, 1.729, 3.517], [0.776, 10.645, 6.374], [3.574, 1.408, 4.648], [6.823, 7.562, 10.004], [3.539, 5.979, 8.918], [9.62, 9.531, 9.908], [8.819, 4.467, 8.743]]}}, "run_times": ["melt and quench on the learned potential PET-MAD-S 1.6 (with VASP's single points, to correct its pressure), 6 runs (99 to 102 atoms): 4,389 to 5,140 s each on 4 vCPUs (AMD EPYC).", "r²SCAN+rVV10 relaxation in VASP, 6 runs (99 to 102 atoms): 283 to 779 s each on 16 vCPUs (AMD EPYC, Intel Xeon).", "r²SCAN response to a field in VASP, 4 runs (99 to 102 atoms): 1,019 to 2,100 s each on 16 vCPUs (AMD EPYC, Intel Xeon).", "r²SCAN+rVV10 force constants in VASP, 4 runs (99 to 102 atoms): 545 to 662 s each on 16 vCPUs (AMD EPYC).", "r²SCAN+rVV10 elastic constants in VASP, 6 runs (99 to 102 atoms): 671 to 1,063 s each on 16 vCPUs (AMD EPYC, Intel Xeon).", "HSE06 levels in VASP, 4 runs (99 to 102 atoms): 250 to 299 s each on 16 vCPUs (AMD EPYC).", "r²SCAN optical spectrum in VASP, 4 runs (99 to 102 atoms): 517 to 1,470 s each on 16 vCPUs (AMD EPYC)."]}